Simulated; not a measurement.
{"formula": "MgZn11Al", "space_group": "C2/m", "property": "relaxed structure and formation energy", "method": {"name": "r²SCAN", "program": "dft", "known_error": "On alloys and other crystals with few anions or none in our tests, it missed measured formation enthalpies by 0.05 eV per atom and volumes by 1.5% on average. Its competing phases and elements may have used any of our builds. Put on one zero, their energies agreed within 0.13 meV per atom in nine of ten, but about one magnetic run in fifty ended in another state."}, "notes": ["A learned potential took the relaxation's first steps, and DFT finished it. No distortion of lower symmetry was looked for, except any that an order of spins or orbitals brings, so the crystal may be unstable against one.", "The hull is built from a list of measured and predicted phases of these elements, in the same method. Most of those were relaxed by a learned potential and then loosely by DFT, which in a few left the potential's cell as it was.", "The states at the Fermi level are averaged over about 0.1 eV.", "A label such as Zn1 counts that element's sites, in the structure's order.", "The formation energy is relative to hcp Mg, hcp Zn and fcc Al.", "Our list of phases has no other structure of this formula, so none was compared."], "values": {"formation_energy_eV_per_atom": 0.008, "energy_above_hull_meV_per_atom": 50, "cohesive_energy_eV_per_atom": 1.65, "band_gap_eV": 0.0, "states_at_fermi_level_per_eV_per_atom": 0.25, "unenhanced_sommerfeld_coefficient_mJ_per_K2_per_mol_of_atoms": 0.6, "density_g_per_cm3": 6.48, "volume_Å3_per_atom": 15.2, "magnetic_order": "none", "dimensions_of_bonding": 3, "is_polar": false, "nearest_neighbours_Å": {"Zn–Zn": 2.54, "Zn–Al": 2.58, "Mg–Zn": 3.07}, "neighbours": {"Mg": "18 Zn at 3.07 to 3.36 Å and 2 Al at 3.35 Å", "Zn1": "8 Zn (4 at 2.56 and 4 at 2.69 Å), 2 Al at 2.60 Å and 2 Mg at 3.36 Å [icosahedron]", "Zn2": "10 Zn at 2.54 to 2.69 Å and 2 Mg at 3.33 Å [icosahedron]", "Zn3": "9 Zn at 2.54 to 2.86 Å, 1 Al at 2.58 Å and 2 Mg at 3.22 and 3.23 Å [distorted icosahedron]", "Zn4": "12 Zn at 2.59 to 3.20 Å, 1 Al at 2.69 Å and 1 Mg at 3.07 Å", "Al": "10 Zn (4 at 2.58, 2 at 2.60 and 4 at 2.69 Å) and 2 Mg at 3.35 Å [icosahedron]"}, "lowest_mixture_of_other_formulas": [{"formula": "Mg2Zn11", "space_group": "Pm-3", "share_of_atoms": 0.5, "formation_energy_eV_per_atom": -0.084, "structure_is_from": "the Materials Project"}, {"formula": "Zn", "share_of_atoms": 0.423}, {"formula": "Al", "share_of_atoms": 0.077}], "energy_above_that_mixture_meV_per_atom": 50}, "structure": {"cell": {"a": 5.197, "b": 12.272, "c": 6.727, "beta": 112.95}, "sites": [["Mg", "2a", 0, 0, 0], ["Zn", "2c", 0, 0, 0.5], ["Zn", "4e", 0.25, 0.25, 0], ["Zn", "8j", 0.111, 0.39, 0.2171], ["Zn", "8j", 0.1751, 0.1765, 0.3502], ["Al", "2d", 0, 0.5, 0.5]], "relaxed_in": "r²SCAN", "before_relaxation": {"source": "a calculated one from the Alexandria database", "space_group": "C2/m", "cell": {"a": 5.399, "b": 12.366, "c": 6.797, "beta": 113.25}, "sites": [["Mg", "2a", 0, 0, 0], ["Zn", "2c", 0, 0, 0.5], ["Zn", "4e", 0.25, 0.25, 0], ["Zn", "8j", 0.1111, 0.3898, 0.2175], ["Zn", "8j", 0.1713, 0.1753, 0.3478], ["Al", "2d", 0, 0.5, 0.5]]}}, "notes_on_the_results": {"notes": ["No lower state came from starting with parallel spins."]}, "run_times": {"relaxation_and_ground_state": ["The learned potential PET-MAD, first guess at the structure, which DFT may not use (13 atoms): 14 s on 4 vCPUs (AMD EPYC).", "r²SCAN single point, 2 runs (13 atoms): 16 s (192 k-points, light settings) and 21 s (48 k-points, spin-polarised) on 4 vCPUs (AMD EPYC).", "r²SCAN single point, 3 runs (13 atoms): from 10 s (192 k-points, spin-polarised, light settings) to 13 s (450 k-points) on 16 vCPUs (AMD EPYC), summing to 34 s.", "r²SCAN relaxation, 2 runs (13 atoms): 17 s (240 k-points, 7 steps) and 19 s (450 k-points, 4 steps) on 16 vCPUs (AMD EPYC).", "r²SCAN single point with band energies (13 atoms, 240 k-points, bands at 338 k-points): 16 s on 16 vCPUs (AMD EPYC).", "Together these used 26 vCPU-minutes."]}}